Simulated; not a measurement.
{"formula": "LiCdPO4", "space_group": "Pna2_1", "property": "elastic stiffness", "method": {"name": "r²SCAN, from the stresses under strains of about 1% with the atoms relaxed, at 0 K", "program": "dft", "known_error": "In our tests of r²SCAN on semiconductors and insulators without moments, the bulk modulus was typically 6% from the measured one (167 crystals), and the shear modulus 4%, mostly too high (57)."}, "notes": ["The constants are the independent ones, in Voigt's notation, with x along a and y in the plane of a and b.", "The first three moduli are a polycrystal's, as Hill's means of Reuss's and Voigt's bounds, and they give the sound speeds and the Debye temperature. The hydrostatic bulk modulus is a single crystal's, in the limit of zero pressure. The minimum conductivity is Cahill's estimate of what vibrations alone would carry in the same solid fully disordered, at high temperature, and isn't the crystal's.", "An elastically stable crystal can still have unstable vibrations.", "The remaining notes are on the crystal's structure and ground state.", "The gap in r²SCAN is typically 20 to 30% too narrow, by our tests."], "structure": {"cell": {"a": 10.711, "b": 4.8, "c": 6.305}, "sites": [["Li", "4a", 0.0066, 0.0278, 0], ["Cd", "4a", 0.2166, 0.5489, 0.2638], ["P", "4a", 0.0874, 0.6082, 0.7682], ["O", "4a", 0.0462, 0.2706, 0.2658], ["O", "4a", 0.0917, 0.291, 0.7742], ["O", "4a", 0.1541, 0.7445, 0.9621], ["O", "4a", 0.1542, 0.7349, 0.5707]], "relaxed_in": "r²SCAN", "starting_structure": "a measured one from the Crystallography Open Database"}, "values": {"bulk_modulus_GPa": 78.2, "shear_modulus_GPa": 35.2, "young_modulus_GPa": 91.7, "poisson_ratio": 0.3, "elastically_stable": true, "elastic_constants_GPa": {"C11": 118, "C12": 46.5, "C13": 71.7, "C22": 116, "C23": 44.0, "C33": 158, "C44": 28.8, "C55": 35.5, "C66": 38.0}, "density_g_per_cm3": 4.39, "hydrostatic_bulk_modulus_GPa": 76.9, "bulk_modulus_bounds_GPa": [76.9, 79.6], "shear_modulus_bounds_GPa": [34.5, 35.8], "universal_anisotropy_index": 0.22, "bulk_over_shear_modulus": 2.23, "young_moduli_along_x_y_z_GPa": [78.7, 95.5, 112], "linear_compressibilities_along_x_y_z_per_TPa": [4.6, 5.78, 2.64], "longitudinal_sound_speed_km_per_s": 5.34, "transverse_sound_speed_km_per_s": 2.83, "mean_sound_speed_km_per_s": 3.16, "debye_temperature_K": 416, "minimum_lattice_thermal_conductivity_W_per_m_K": 1.2}, "ground_state": {"method": "r²SCAN", "program": "dft", "energy_above_hull_meV_per_atom": 0, "magnetic_order": "none"}, "run_times": {"this_property": ["r²SCAN relaxation in a fixed cell for the elastic constants, 7 runs (28 atoms, 60 k-points): from 12 s (1 step) to 30 s (5 steps) on 16 vCPUs (AMD EPYC), summing to 2.9 min."]}}